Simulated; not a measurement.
{"molecule": "GaF(OH)2", "what": "The cross section and rate for the ionisation of fluorodihydroxogallium by electrons, with its polarisability, in the gas", "formula": "H2FGaO2", "ligands": {"OH": "hydroxo"}, "about": "Each species is calculated as one molecule in vacuum, in its lowest form found. Molecules are chosen to fill series, and some have never been made.", "series": ["The ions of MF(OH)2, in the gas", "The ions of Ga(OH)2X, in the gas", "The ions of GaFX2, in the gas", "The ions of GaF₃₋ₙ(OH)ₙ, in the gas", "The ions of GaF(OH)ₙ, in the gas"], "method": {"structure": "The lowest form found of the neutral, a singlet, from starts that the learned potential OrbMol-v2 proposed. It was relaxed in ωB97X-D3(BJ), in PySCF.", "cross_section": "The binary-encounter-Bethe (BEB) model of Kim and Rudd (Phys. Rev. A 50, 3954), a formula with no fitted constant, on the binding and kinetic energies of Hartree–Fock orbitals from PySCF 2.15.1. Those are in def2-TZVP. The level with the largest share (100%) of the orbital that ωB97X-D3(BJ)'s ion lacks is moved to ωB97M-V's vertical ionisation energy, as is any that lies above that, and the others keep Hartree–Fock's energies, which are often too deep. The rates depend strongly on those levels, so they're rougher than the peak. It's the total over all the ions that a collision gives, but leaves out excitation followed by autoionisation. Orbitals of like energies are listed together. Atoms beyond Ne have that basis uncontracted, and SBKJC core potentials, after Huo and Kim (Chem. Phys. Lett. 319, 576). Ionisation from those cores is left out.", "on_G₀W₀'s_levels": "The same sum, on ωB97X-D3(BJ)'s orbitals in that basis, with their binding energies from PySCF's G₀W₀ (density-fitted, by analytic continuation), and with no level moved. Each estimates a band of the photoelectron spectrum, without spin–orbit coupling, though beyond about 20 eV a real band often breaks up into satellites. Levels that DFT puts deeper than 40 eV only keep DFT's energies, and are marked so. A level's make-up is Löwdin's, in the free atoms' orbitals.", "dipole_and_polarisability": "ωB97M-V without its VV10 term, in PySCF, with all electrons in x2c-TZVPPall and diffuse functions. The polarisability is the electronic part alone, from the dipole in small static fields."}, "checks_against_measurements": ["On 13 measured peak cross sections of main-group molecules (etchants, CO2 and halides of Si, Ga, Ge and Sn), BEB on Hartree–Fock's levels is off by a mean of 1.54 Å² (20.6%), and it misses the limits that were set beforehand (20% in values, 50% in their differences, and 85% of those with the right sign). Its mean signed error is -9.8%, and its largest is 3.71 Å². Its differences between related molecules are 38% off, and 10 of the 11 that are clearly not zero have the right sign. On those 13, BEB on G₀W₀'s levels is off by 22.7%, and misses the limits too. On 7 more (alcohols, oxides of nitrogen and C2H2), which are too few to judge, the two are off by 12.5% and 20.6%, or 16.1% and 19.5% with a rough value for SiMe4.", "The rates, and the cross sections away from the peak, aren't checked.", "On 240 measured photoelectron bands up to 20 eV, of 50 small closed-shell molecules with no metal (matched in order), G₀W₀ is off by a mean of 0.24 eV (1.6%) and at most 1.0 eV, which passes the limit of 3% that was set beforehand. On 58 measured first bands of closed shells, many with heavy atoms, G₀W₀ is off by a mean of 0.15 eV (1.3%) and at most 0.5 eV, which passes the limit of 3% that was set beforehand. Radicals' aren't checked.", "On 16 measured polarisabilities (of hydrides, halides, three metallocenes and OsO4), ωB97M-V is off by a mean of 0.31 Å³ (3.6%), which passes the limit of 6% that was set beforehand, as do its trends. It had no case like this one, so this counts as unchecked."], "vertical_ionisation_energy_eV": {"ωB97M-V": 12.16, "PBE0-D3(BJ)": 11.75, "r²SCAN-D4": 11.46, "B2GP-PLYP-D3(BJ)": 12.15, "CCSD(T)": 12.34}, "Hartree–Fock_orbitals_[binding_eV,kinetic_eV,electrons]": [[13.8, 63.0, 2, "moved to the ionisation energy"], [14.3, 58.4, 2], [14.5, 65.1, 2], [14.6, 72.0, 2], [16.8, 81.2, 4], [17.7, 61.6, 2], [17.9, 72.9, 2], [19.4, 51.6, 2], [33.0, 336.6, 10], [36.5, 102.9, 4], [41.7, 107.4, 2], [124.4, 166.6, 6], [180.3, 88.5, 2], [559.7, 794.5, 4], [714.4, 1013.4, 2]], "BEB_cross_section_Å²": {"15 eV": 0.213, "20 eV": 1.25, "30 eV": 3.32, "50 eV": 5.53, "70 eV": 6.45, "100 eV": 6.83, "200 eV": 6.22, "500 eV": 4.18, "1000 eV": 2.71}, "its_peak": {"eV": 107, "Å²": 6.84}, "BEB_rate_coefficient_for_Maxwellian_electrons_m³_per_s": {"kT = 2 eV": {"value": 3.6e-17, "with_the_methods'_highest_and_lowest_ionisation_energies": [3.4e-17, 4.6e-17]}, "kT = 3 eV": {"value": 4.7e-16, "with_the_methods'_highest_and_lowest_ionisation_energies": [4.5e-16, 5.4e-16]}, "kT = 5 eV": {"value": 4.5e-15, "with_the_methods'_highest_and_lowest_ionisation_energies": [4.4e-15, 4.9e-15]}, "kT = 10 eV": {"value": 3.2e-14, "with_the_methods'_highest_and_lowest_ionisation_energies": [3.2e-14, 3.3e-14]}}, "on_G₀W₀'s_levels": {"G₀W₀_levels_[binding_eV,kinetic_eV,electrons,make-up]": [[12.3, 65.9, 2, "99% O 2p"], [12.9, 61.9, 2, "84% O 2p"], [13.1, 72.3, 2, "75% O 2p, 21% F 2p"], [13.2, 79.6, 2, "69% O 2p, 22% F 2p"], [14.8, 78.6, 4, "82% F 2p"], [16.2, 72.5, 2, "62% F 2p, 20% O 2p"], [16.6, 69.2, 2, "71% O 2p"], [18.3, 51.8, 2, "63% O 2p"], [27.6, 337.4, 6, "93% Ga 3d"], [28.0, 352.4, 4, "99% Ga 3d"], [31.5, 85.6, 4, "70% O 2s"], [35.8, 107.6, 2, "88% F 2s"], [106.3, 165.4, 6, "100% Ga 3p", "DFT's"], [157.1, 87.8, 2, "99% Ga 3s", "DFT's"], [523.3, 793.9, 4, "100% O 1s", "DFT's"], [672.8, 1012.9, 2, "100% F 1s", "DFT's"]], "BEB_cross_section_Å²": {"15 eV": 0.399, "20 eV": 1.78, "30 eV": 4.06, "50 eV": 6.53, "70 eV": 7.5, "100 eV": 7.87, "200 eV": 7.11, "500 eV": 4.75, "1000 eV": 3.07}, "its_peak": {"eV": 104, "Å²": 7.87}, "BEB_rate_coefficient_for_Maxwellian_electrons_m³_per_s": {"kT = 2 eV": 5.6e-17, "kT = 3 eV": 6.9e-16, "kT = 5 eV": 6.1e-15, "kT = 10 eV": 4e-14}, "agreement": "Its first level, at 12.33 eV, is 1% above ωB97M-V's vertical ionisation energy. Its peak is 15% above that on Hartree–Fock's levels, and its rate at kT = 3 eV is 47% above theirs."}, "in_ωB97M-V": {"dipole_moment_D": 0.63, "mean_polarisability_Å³": 5.09}, "atoms_in_ωB97X-D3(BJ)_Å": "Ga 0.000 0.000 0.000; F -0.755 -0.631 -1.456; O 0.749 1.596 -0.055; H 0.675 2.020 -0.914; O -0.015 -0.991 1.459; H -0.456 -1.837 1.337", "run_times": ["ωB97X-D3(BJ) relaxations of a neutral species, with its vibrations, and its single points in four functionals and with spin–orbit coupling, and its ions at that structure, its Hartree–Fock orbitals and its dipole in small fields, in PySCF (6 atoms): 260 s on 4 vCPUs (AMD EPYC).", "ωB97X-D3(BJ) single points of a neutral and its cation, with the neutral's Hartree–Fock orbitals and G0W0 levels, in PySCF (6 atoms): 48 s on 4 vCPUs (AMD EPYC)."]}